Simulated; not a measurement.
{"formula": "MgRh2Zn2", "space_group": "C2/m", "property": "optical response and colour of a metal", "method": {"name": "r²SCAN", "program": "dft", "known_error": "In our tests on 21 metals, its reflectance near 633 nm missed the measured one by 4 percentage points in the median, but by 19 to 28 in copper, TiN and AuAl₂, and in an earlier test by 38 in VN."}, "notes": ["The spectrum is that of independent particles, without local fields or spin–orbit coupling. The free electrons' damping isn't calculated, but taken as 0.1 eV. The transitions between bands are smeared by 0.1 eV, and their lifetimes, which would smooth peaks and dips, are left out.", "A reflectance is a flat surface's at normal incidence, and the colour is that of its mirror reflection in daylight. They and ε are means over polarisations. The film is free-standing and has that mean ε, and the sunlight is AM1.5G. The sphere is far smaller than the wavelength, and a value for a range is a mean over photon energy.", "The lowest plasmon is taken as the first energy at which ε₁ rises through zero with an ε₂ under 2, or under 5 if that zero is sharp. The strongest peak of energy loss can lie far higher. Over 8 eV ε₁ often grazes zero, so the plasmon can be many eV wide, and another zero could have counted. Its energy hasn't been tested against measurement."], "values": {"unscreened_plasma_energy_of_free_electrons_eV": 4.7, "least_unscreened_plasma_energy_over_polarisations_eV": 4.58, "polarisation_of_plasmon_and_onset": "none, as they are those of the mean ε", "lowest_plasmon_eV": 15.36, "interband_onset_eV": null, "reflectance_percent": {"450 nm": 54, "550 nm": 56, "633 nm": 58, "650 nm": 59}, "permittivity_at_633_nm": {"ε1": -4.8, "ε2": 18}, "interband_ε2": {"0.5 eV": 53, "0.75 eV": 51, "1 eV": 41, "1.25 eV": 30, "1.5 eV": 23, "2 eV": 17, "3 eV": 10, "5 eV": 6.9}, "plasmonic_quality_−ε1/ε2_at_633_nm": 0.27, "colour_CIELAB": {"L*": 80, "a*": 0, "b*": 2, "C*": 2}, "sunlight_absorbed_by_an_opaque_piece_percent": 38, "daylight_through_a_10_nm_film_percent": 26, "width_of_hyperbolic_range_eV": 0.0, "absorption_of_a_small_sphere_in_water_um2_per_um3": {"400 to 700 nm": 19, "700 to 1350 nm": 5.3}, "mean_interband_ε2_from_800_to_2500_nm": 40}, "structure": {"cell": {"a": 8.341, "b": 4.017, "c": 5.942, "beta": 134.26}, "sites": [["Mg", "2a", 0, 0, 0], ["Rh", "4i", 0.4337, 0, 0.2234], ["Zn", "4i", 0.1943, 0, 0.622]], "relaxed_in": "r²SCAN", "starting_structure": "a calculated one from the Alexandria database"}, "ground_state": {"method": "r²SCAN", "program": "dft", "energy_above_hull_meV_per_atom": 93, "magnetic_order": "none"}, "notes_on_the_results": {"notes": ["The free electrons' plasma energy is 4.70 eV (4.8 at 6° from a, 4.7 along b and 4.6 nearly perpendicular to the ab plane). With the transitions between bands, the lowest plasmon lies at 15.36 eV, where the mean ε₁ rises through zero and ε₂, with the free electrons' part, is 1.2.", "The mean ε₂ of the transitions between bands is already over 1 at 0.3 eV, the lowest energy that is looked at, so no onset is given. A clear window, in which it stays under 1 just above the plasmon, is looked for only where the plasmon lies under 5 eV.", "At 633 nm, by axis, ε is −11 + 17i along b, −6.0 + 19i nearly perpendicular to the bc plane and 2.1 + 17i at 9° from c. Depending on the polarisation, the reflectance runs from 49 to 66%, a contrast of 16 points by the unrounded values.", "The absorption of a small sphere of it in water has no strong, clear peak between 0.5 and 5 eV, but rises to 70 μm² per μm³ by 5 eV. The sphere's plasmon needs ε₁ near −3.5 and a small ε₂.", "From 6.34 eV to 7.64 eV, ε₁ is negative for one polarisation and positive for another, and that is the widest of several such stretches. But to count as hyperbolic it has to be larger in size than ε₂ in both, and no such range is 0.05 eV wide. Within that stretch it comes nearest at 7.24 eV, where ε is −1.4 + 5.1i at 14° from c and 0.64 + 4.4i along b."]}, "run_times": {"this_property": ["r²SCAN single point with independent-particle optics (5 atoms, 864 k-points, 432-point k-mesh for the optics, 68 bands, k·p interpolation between the k-points): 2.4 min on 4 vCPUs (Intel Xeon)."]}}